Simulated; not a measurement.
{"formula": "CeHf3O8", "space_group": "P1", "property": "lattice thermal conductivity", "of": {"temperature_K": 300}, "method": {"name": "the phonons' Boltzmann equation with three-phonon, four-phonon and isotope scattering, and wave-like tunnelling between branches, on forces from r²SCAN", "program": "The DFT code, phono3py 4.13 and FourPhonon 1.3, with our own scripts for the force constants", "known_error": "In our test of r²SCAN near 300 K on 44 crystals that are bonded in three dimensions, it lay typically 13% above single crystals' measured values and 50% above polycrystals', and one in ten was off by a factor of 2."}, "notes": ["The conductivity is the ordered model's. Scattering by disorder is left out, so the disordered alloy's may be several times lower, above all where it mixes unlike masses.", "The conductivity is a mean over directions, for the perfect lattice as it is at 0 K, whether or not that survives to this temperature.", "The force constants were fitted to the forces in 296 randomly displaced supercells, with Born charges found by perturbation theory with r²SCAN.", "The strongest bonds set the cubic forces' share, which says little of a loosely held atom.", "The carriers' medians are weighted by the heat that each mode carries, and that of the free path needn't be the product of the other two. These medians follow whichever modes still carry the heat, so more scattering can raise them.", "Branches are counted from the lowest at each wavevector.", "The phonons' mesh has 729 wavevectors, and a listed mode's share of the heat is that of all its equivalent wavevectors together. The modes nearest Γ also stand for the longer waves that the mesh misses, so their shares, and those of the lowest frequencies, depend on the mesh.", "Tunnelling between branches is in the conductivity, and is left out of the shares of the heat and of the medians. Tunnelling isn't calculated again for any figure in grains, with one isotope or without four-phonon scattering.", "The grains' walls are taken to scatter every phonon.", "Wavevectors q are in the reciprocal axes of the conventional cell.", "The values leave out spin–orbit coupling.", "The remaining notes are on the crystal's structure and ground state.", "The gap in r²SCAN is typically 20 to 30% too narrow, by our tests.", "With spin–orbit coupling a gap in r²SCAN is usually too narrow, so it needn't be nearer the real one than the gap without."], "structure": {"cell": {"a": 5.154, "b": 5.175, "c": 5.311, "alpha": 91.42, "beta": 90.39, "gamma": 91.58}, "sites": [["Ce", "1a", 0, 0, 0], ["Hf", "1a", 0.0246, 0.5139, 0.4563], ["Hf", "1a", 0.4815, 0.5132, 0.9538], ["Hf", "1a", 0.4838, 0.0194, 0.513], ["O", "1a", 0.2192, 0.2694, 0.705], ["O", "1a", 0.244, 0.7559, 0.74], ["O", "1a", 0.2951, 0.7592, 0.2535], ["O", "1a", 0.2996, 0.2706, 0.2233], ["O", "1a", 0.6626, 0.1782, 0.8456], ["O", "1a", 0.7218, 0.6904, 0.6495], ["O", "1a", 0.8116, 0.6293, 0.1434], ["O", "1a", 0.8166, 0.1615, 0.365]], "relaxed_in": "r²SCAN", "starting_structure": "an ordered model of a disordered alloy, made by putting other elements into a structure from the Materials Project or the Crystallography Open Database and relaxing it with the learned potential PET-OMat"}, "values": {"conductivity_W_per_m_K": 5.0, "conductivity_by_axis_W_per_m_K": {"a": 5.0, "b": 5.3, "c": 4.8}, "principal_conductivities_W_per_m_K": [4.5, 5.1, 5.5], "isotopically_pure_conductivity_W_per_m_K": 5.1, "conductivity_in_100_nm_grains_W_per_m_K": 3.7, "lattice_thermal_diffusivity_mm2_per_s": 1.8, "isochoric_heat_capacity_MJ_per_m3_K": 2.73, "heat_carriers": {"median_free_path_nm": 27, "median_speed_km_per_s": 2.8, "median_lifetime_ps": 8.3, "percent_of_heat_capacity_that_carries_half_the_heat": 0.87}, "frequency_below_which_heat_is_carried_cm-1": {"50%": 62, "90%": 250}, "percent_of_heat_by_frequency_cm-1": {"0 to 50": 38, "50 to 100": 31, "100 to 150": 12, "150 to 200": 6, "200 to 250": 3, "250 to 300": 2, "300 to 350": 2, "350 to 400": 2, "over 400": 4}, "percent_of_heat_by_branch": {"1": 19, "2": 29, "3": 21, "4": 2, "5": 2, "6": 2, "7 to 36": 24}, "modes_that_carry_the_most_heat": [{"branch": 3, "at": "q = (1/9, 0, 0)", "equivalent_wavevectors": 2, "frequency_cm-1": 46, "speed_km_per_s": 6.2, "lifetime_ps": 30, "percent_of_heat": 3.8}, {"branch": 3, "at": "q = (0, 1/9, 0)", "equivalent_wavevectors": 2, "frequency_cm-1": 45, "speed_km_per_s": 6.2, "lifetime_ps": 30, "percent_of_heat": 3.7}, {"branch": 3, "at": "q = (0, 0, 1/9)", "equivalent_wavevectors": 2, "frequency_cm-1": 43, "speed_km_per_s": 6.0, "lifetime_ps": 20, "percent_of_heat": 2.3}, {"branch": 2, "at": "q = (0, 1/9, 0)", "equivalent_wavevectors": 2, "frequency_cm-1": 21, "speed_km_per_s": 2.9, "lifetime_ps": 57, "percent_of_heat": 1.6}, {"branch": 2, "at": "q = (0, 1/9, 1/9)", "equivalent_wavevectors": 2, "frequency_cm-1": 36, "speed_km_per_s": 3.4, "lifetime_ps": 47, "percent_of_heat": 1.4}, {"branch": 2, "at": "q = (0, 0, 1/9)", "equivalent_wavevectors": 2, "frequency_cm-1": 23, "speed_km_per_s": 3.3, "lifetime_ps": 40, "percent_of_heat": 1.4}, {"branch": 2, "at": "q = (1/9, 1/9, 0)", "equivalent_wavevectors": 2, "frequency_cm-1": 35, "speed_km_per_s": 3.1, "lifetime_ps": 49, "percent_of_heat": 1.3}, {"branch": 3, "at": "q = (1/9, 1/9, 0)", "equivalent_wavevectors": 2, "frequency_cm-1": 62, "speed_km_per_s": 5.8, "lifetime_ps": 14, "percent_of_heat": 1.3}], "heat_capacity_weighted_anharmonic_linewidth_percent_of_frequency": 2.5, "cubic_forces_at_classical_thermal_displacements_percent_of_harmonic": 12, "four_phonon_percent_of_heat_carrying_phonons_scattering": 5, "tunnelling_percent_of_conductivity": 9}, "ground_state": {"method": "r²SCAN", "program": "dft", "energy_above_hull_meV_per_atom": 56, "magnetic_order": "none"}, "notes_on_the_results": {"notes": ["The direction of the lowest principal value lies 44° from c.", "The conductivity would be 5% higher without four-phonon scattering, and unchanged in the relaxation-time approximation.", "Our own correction for the longest sound waves, which phono3py's mesh samples poorly, gives 13% of the conductivity.", "A separate calculation of its harmonic spectrum, by frozen waves, found no imaginary mode at its own wavevectors."]}, "run_times": {"this_property": ["Drawing of randomly displaced supercells: 3 s on 4 vCPUs (AMD EPYC).", "r²SCAN single point, 64 runs: from 17 s (60 atoms, 2×2×2 k-mesh) to 50 s (60 atoms, 12 k-points) on 16 vCPUs (AMD EPYC), summing to 34 min.", "r²SCAN single point, 236 runs: from 28 s (36 atoms, 6 k-points) to 2.1 min (60 atoms, 6 k-points) on 4 vCPUs (AMD EPYC), summing to 4.1 h.", "r²SCAN DFPT permittivity and Born charges with their ground state (12 atoms, 108 k-points, 144-point k-mesh for the field's response in a reduced basis): 2.2 min on 16 vCPUs (AMD EPYC).", "phono3py and FourPhonon, phonon Boltzmann transport with three-phonon scattering and randomly sampled four-phonon processes, after a fit of force constants to given forces (12 atoms, 729 three-phonon q-points): 16 min on 16 vCPUs (AMD EPYC).", "Together these used 30 vCPU-hours."]}}